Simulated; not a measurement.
{"formula": "CaSn5Te6", "space_group": "C2/m", "property": "electric field gradients and quadrupole couplings", "method": {"name": "r²SCAN+rVV10", "program": "dft", "known_error": "In our tests on 74 crystals, 83 quadrupole couplings of various elements lay typically 10% from the measured ones, and within 25% four times in five, though small ones can be far off."}, "notes": ["The gradients are for atoms at rest. Vzz is the tensor's principal value of largest size. A coupling is the size of eQVzz/h, for the isotope's tabulated quadrupole moment Q (Stone, IAEA, INDC(NDS)-0833, 2021). A site's number counts its element's sites in the structure's order.", "Spin–orbit coupling is left out, which can move the gradients at and beside Sn and Te. In our tests it moved some heavy elements' by next to nothing, and Bi's in Bi₂Se₃ by over half.", "The remaining notes are on the crystal's structure and ground state.", "The ground state's two gaps alone don't show whether spin–orbit coupling has inverted the bands.", "Without spin–orbit coupling, a narrow gap in r²SCAN+rVV10 of a compound of Sb, Te, Hg or Tl can be too wide as well as too narrow.", "With spin–orbit coupling a gap in r²SCAN+rVV10 is usually too narrow, unless the bands are inverted, so it needn't be nearer the real one than the gap without."], "structure": {"cell": {"a": 7.772, "b": 13.464, "c": 7.777, "beta": 109.44}, "sites": [["Ca", "2a", 0, 0, 0], ["Sn", "2d", 0, 0.5, 0.5], ["Sn", "4g", 0, 0.3319, 0], ["Sn", "4h", 0, 0.1641, 0.5], ["Te", "4i", 0.2506, 0, 0.7516], ["Te", "8j", 0.2498, 0.1667, 0.2497]], "relaxed_in": "r²SCAN+rVV10", "starting_structure": "a calculated one from the Alexandria database"}, "values": {"sites": {"Ca": {"Vzz_1e21_V_per_m2": -0.013, "asymmetry": 0.47, "Vzz_axis": "at 65° to its shortest bond (to Te)", "isotope": "43Ca", "quadrupole_coupling_size_MHz": 0.013, "highest_NQR_line_MHz": 0.003}, "Sn1": {"Vzz_1e21_V_per_m2": 3.58, "asymmetry": 0.46}, "Sn2": {"Vzz_1e21_V_per_m2": -0.9, "asymmetry": 0.16}, "Sn3": {"Vzz_1e21_V_per_m2": -1.95, "asymmetry": 0.09}, "Te1": {"Vzz_1e21_V_per_m2": -14.3, "asymmetry": 0.02}, "Te2": {"Vzz_1e21_V_per_m2": -15.0, "asymmetry": 0.05}}}, "ground_state": {"method": "r²SCAN+rVV10", "program": "dft", "energy_above_hull_meV_per_atom": 21, "magnetic_order": "none"}, "run_times": {"this_property": ["r²SCAN+rVV10 single point with electric field gradients (12 atoms, 108 k-points): 12 s on 16 vCPUs (AMD EPYC)."]}}